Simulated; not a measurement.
{"formula": "C11H18N4O5SZn", "space_group": "P-1", "property": "effective masses", "method": {"name": "r²SCAN+rVV10 without spin–orbit coupling or phonons, as the bare bands' conductivity masses, averaged over each edge's carriers at 300 K", "program": "The DFT code and BoltzTraP2 26.3.1"}, "notes": ["A carrier's mass is the harmonic mean over directions.", "The distance to the next band is the least at one k-point, among the states within 0.1 eV of the edge.", "A density-of-states mass gives the effective density of states at 300 K, and can lie under the conductivity mass where a band isn't parabolic.", "Coordinates of k are in the reciprocal axes of the conventional cell.", "The remaining notes are on the crystal's structure and ground state.", "The gap in r²SCAN+rVV10 is typically 20 to 30% too narrow, by our tests."], "caution": "Some of these results are doubtful; see the notes after them.", "values": {"electron_mass_mₑ": 3.1, "electron_masses_by_direction_mₑ": {"along a": 1.2, "at 9° from the normal to the ab plane": 14, "at 7° from the normal to the ac plane": 17}, "electron_density_of_states_mass_mₑ": 4.2, "effective_density_of_conduction_states_at_300_K_per_cm3": 2.2e+20, "conduction_bottom_at": "zone-boundary point k = (0.5, 0, 0.5)", "distance_to_the_next_conduction_band_eV": 0.1, "hole_mass_mₑ": 7.1, "hole_masses_by_direction_mₑ": {"at 15° from [01−1]": 3.6, "at 15° from the normal to the bc plane": 9.1, "at 6° from [011]": 31}, "hole_density_of_states_mass_mₑ": 5.8, "effective_density_of_valence_states_at_300_K_per_cm3": 3.5e+20, "valence_top_at": "zone-boundary point k = (0.5, 0, 0.5)", "distance_to_the_next_valence_band_eV": 0.05}, "structure": {"cell": {"a": 8.747, "b": 9.82, "c": 10.079, "alpha": 79.1, "beta": 67.48, "gamma": 64.53}, "sites": [["N", "2i", 0.1099, 0.3948, 0.3486], ["N", "2i", 0.174, 0.8055, 0.8022], ["N", "2i", 0.2691, 0.3887, 0.3435], ["N", "2i", 0.3197, 0.8181, 0.8063], ["H", "2i", 0.0763, 0.1704, 0.772], ["H", "2i", 0.0606, 0.0912, 0.3932], ["H", "2i", 0.0675, 0.3083, 0.392], ["H", "2i", 0.0951, 0.3392, 0.0311], ["H", "2i", 0.1254, 0.8349, 0.49], ["H", "2i", 0.1173, 0.8333, 0.2381], ["H", "2i", 0.1537, 0.4943, 0.7977], ["H", "2i", 0.1534, 0.8105, 0.7071], ["H", "2i", 0.156, 0.1691, 0.1321], ["H", "2i", 0.2118, 0.1659, 0.9441], ["H", "2i", 0.2413, 0.4844, 0.6091], ["H", "2i", 0.2405, 0.32, 0.7167], ["H", "2i", 0.3935, 0.8525, 0.0958], ["H", "2i", 0.4075, 0.6677, 0.2679], ["H", "2i", 0.4408, 0.2938, 0.0222], ["H", "2i", 0.4565, 0.4912, 0.8419], ["H", "2i", 0.4975, 0.8966, 0.9147], ["H", "2i", 0.5005, 0.4878, 0.3452], ["Zn", "2i", 0.4688, 0.1987, 0.3669], ["C", "2i", 0.016, 0.5276, 0.2963], ["C", "2i", 0.0646, 0.7882, 0.9346], ["C", "2i", 0.0707, 0.7725, 0.1922], ["C", "2i", 0.1086, 0.2218, 0.042], ["C", "2i", 0.1202, 0.6135, 0.2535], ["C", "2i", 0.1447, 0.787, 0.0311], ["C", "2i", 0.1644, 0.4405, 0.7069], ["C", "2i", 0.278, 0.5208, 0.285], ["C", "2i", 0.3044, 0.8066, 0.9454], ["C", "2i", 0.4408, 0.5482, 0.2628], ["C", "2i", 0.4461, 0.8158, 0.986], ["O", "2i", 0.0466, 0.8137, 0.5834], ["O", "2i", 0.2461, 0.9268, 0.3439], ["O", "2i", 0.3341, 0.0703, 0.4496], ["O", "2i", 0.4308, 0.7989, 0.49], ["O", "2i", 0.4433, 0.0963, 0.7455], ["S", "2i", 0.3965, 0.9239, 0.38]], "relaxed_in": "r²SCAN+rVV10", "starting_structure": "a measured one from the Crystallography Open Database"}, "ground_state": {"method": "r²SCAN+rVV10", "program": "dft", "energy_above_hull_meV_per_atom": 166, "magnetic_order": "none"}, "notes_on_the_results": {"on_the_method": {"known_error": "We have no test on bands as narrow as its electrons' and holes', whose masses depend strongly on the functional, and whose real carriers often hop as small polarons."}}, "run_times": {"this_property": ["r²SCAN+rVV10 single point with band energies, 5 runs (80 atoms, 3×3×3 k-mesh): from 25 s (bands at 42 k-points) to 2.0 min (bands at 320 k-points) on 16 vCPUs (AMD EPYC), summing to 6.2 min.", "BoltzTraP2, band interpolation and Boltzmann transport (80 atoms, 8 bands, 488 irreducible k-points): 4 s on 4 vCPUs (AMD EPYC).", "Together these used 99 vCPU-minutes."]}}